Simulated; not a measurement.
{"formula": "MnTaTe4", "space_group": "P-3m1", "property": "magnetocrystalline anisotropy and orbital moments", "method": {"name": "r²SCAN with spin–orbit coupling, in the projected form, by second variation, summed by tetrahedra", "program": "dft", "known_error": "On 20 ferromagnetic metals in our tests, given their measured structures and orders, it had the measured easy direction for 16 and the anisotropy constant within a factor of two for 10, but another order can reverse its sign. r²SCAN has no unique form for spins that can tilt. On 60 random magnets with small cells, in the DFT code but with smearing, older PAW data and coarser k-meshes, the spin–orbit part in its multicollinear form, which we trust less, differed from the projected form's by a median of 21%, and had the other sign for 6. In the projected form, second variation came within 10% of self-consistent runs for 56 of the 58 of those that had both."}, "notes": ["With so heavy an element, second variation can be a third off a self-consistent result.", "The anisotropy is for 0 K, and includes the dipolar energy. We haven't tested the orbital moments against measurements.", "An element's sites are numbered as they come in the structure.", "The remaining notes are on the crystal's structure and ground state.", "r²SCAN+rVV10 can give a metal moments that are too large, or that the real one lacks, and can choose the wrong order."], "caution": "The crystal's structure or ground state is in some doubt; see the notes after the results.", "values": {"anisotropy_constant_MJ_per_m3": -0.54, "anisotropy_energy_meV_per_magnetic_atom": -0.56, "easy_plane_at_right_angles_to": "c", "direction_is_clear_of_the_k_point_error": true, "field_that_turns_it_out_of_the_plane_T": 5.6, "spin_magnetisation_T": 0.24, "orbital_moments_μB": {"spins along c": {"Mn": 0.065, "Ta": -0.02, "Te1": 0.034, "Te2": 0.0}, "spins along a": {"Mn": 0.062, "Ta": -0.018, "Te1": 0.042, "Te2": 0.003}}}, "structure": {"cell": {"a": 3.751, "c": 13.455}, "sites": [["Mn", "1a", 0, 0, 0], ["Ta", "1b", 0, 0, 0.5], ["Te", "2d", "1/3", "2/3", 0.1187], ["Te", "2d", "1/3", "2/3", 0.6319]], "relaxed_in": "r²SCAN+rVV10", "starting_structure": "a calculated one, made by putting other elements into a structure from the Materials Project or the Crystallography Open Database and relaxing it with the learned potential PET-OMat"}, "ground_state": {"method": "r²SCAN+rVV10", "program": "dft", "energy_above_hull_meV_per_atom": 36, "magnetic_order": "ferromagnetic", "kind_of_order_is_decided_in_this_method": false}, "notes_on_the_results": {"notes": ["Spin–orbit coupling is added to the collinear state by second variation. In r²SCAN the spin moments within atomic spheres are Mn 3.56, Ta 0.17, Te1 −0.15 μB.", "The spins lie in the plane at right angles to c. Along c they cost 0.56 meV per magnetic atom more, so K = −0.54 MJ/m³, to within about 0.20 from the k-points and how they are summed.", "In meV per magnetic atom, the energy along a less that along c is made of −0.355 from spin–orbit coupling in second variation with smearing, −0.125 from removing the smearing and −0.076 from the dipolar fields between the atoms (without a sample's shape). Half the change in each element's spin–orbit energy is Mn +0.039, Ta −0.397, Te +0.119. That splits what two elements cause together equally between them, and would add up to the first part if second order were exact.", "Orbital moments are means over a site's atoms, projected on orthogonalised (Löwdin) atomic orbitals, in second variation, and positive where parallel to the atom's spin.", "As a magnet it has no easy axis, and so no magnetic hardness.", "The dipolar part is summed over the spin density of the run without spin–orbit coupling. It leaves out each atom's field on itself, taking an atom to be all the points that lie nearest to it.", "In its projected form, r²SCAN sees the spin density only along the direction that is being tested, so a tilt of the spins away from that direction has no exchange field.", "The finest k-mesh has 8,100 points. The directions' energies are summed on it by tetrahedra, which have no smearing but converge more slowly with the k-mesh. The density, the spin and orbital moments and the elements' shares have a Gaussian smearing of 0.1 eV. The PAW data and the cutoff, of 528 eV, are the defaults of the DFT code.", "The remaining notes are on the crystal's structure and ground state.", "The magnetic order is undecided, since the lowest states are too close to rank with confidence."]}, "run_times": {"this_property": ["r²SCAN single point (6 atoms, 300 k-points, spin-polarised): 35 s on 4 vCPUs (Intel Xeon).", "NumPy and SciPy, dipolar sum over the spin density: 4 s on 4 vCPUs (Intel Xeon).", "r²SCAN single point with force-theorem magnetic anisotropy, continued from the converged state, 2 runs (6 atoms, 300 k-points, spin-polarised): 1.9 min (2,400-point k-mesh for the non-self-consistent bands) and 3.5 min (8,100-point k-mesh for the non-self-consistent bands) on 4 vCPUs (Intel Xeon).", "Together these used 24 vCPU-minutes."]}}